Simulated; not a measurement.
{"formula": "TlCuMnSe2", "space_group": "I-4m2", "property": "band gap", "method": {"name": "HSE06, without phonons or spin–orbit coupling, but for the values that name the coupling", "program": "dft", "known_error": "In our tests on 44 magnetic insulators of 3d metals, HSE06 missed the measured gap, mostly an edge of absorption, by 0.7 eV on average, and was usually too wide."}, "notes": ["Whether the gap is direct is judged in the zone of the magnetic cell, which is twice as large as the crystal's primitive cell and folds its bands.", "That is with the moments along c, and is only an estimate, since a magnet's band edges may be other states in the two methods.", "The remaining notes are on the crystal's structure and ground state.", "r²SCAN can choose the wrong magnetic order, or give one to a crystal that really has none."], "values": {"band_gap_eV": 1.87, "gap_type": "indirect", "least_direct_gap_eV": 1.97, "band_gap_with_spin_orbit_eV": 1.65}, "structure": {"cell": {"a": 4.048, "c": 13.956}, "sites": [["Tl", "2a", 0, 0, 0], ["Cu", "2c", 0, 0.5, 0.25], ["Mn", "2d", 0, 0.5, 0.75], ["Se", "4e", 0, 0, 0.357]], "relaxed_in": "r²SCAN", "starting_structure": "a calculated one from the Materials Project"}, "ground_state": {"method": "r²SCAN", "program": "dft", "energy_above_hull_meV_per_atom": 0, "band_gap_eV": 1.24, "band_gap_with_spin_orbit_eV": 1.02, "magnetic_order": "antiferromagnetic"}, "notes_on_the_results": {"notes": ["The gap with spin–orbit coupling is HSE06's, less the 0.22 eV that the coupling takes from the gap in r²SCAN on this structure."]}, "run_times": {"this_property": ["HSE06 single point with band energies (10 atoms, 36 k-points, bands at 4 k-points, spin-polarised): 40 s on 16 vCPUs (Intel Xeon Platinum 8488C)."]}}